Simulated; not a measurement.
{"formula": "C14H10F2O4S2", "space_group": "P-1", "property": "band gap", "method": {"name": "HSE06, without phonons or spin–orbit coupling, but for the values that name the coupling", "program": "dft", "known_error": ""}, "notes": ["Coordinates of k are in the reciprocal axes of the conventional cell."], "structure": {"cell": {"a": 6.697, "b": 10.086, "c": 10.554, "alpha": 101.58, "beta": 104.42, "gamma": 99.44}, "sites": [["C", "2i", 0.0732, 0.444, 0.1564], ["C", "2i", 0.1673, 0.4361, 0.2989], ["C", "2i", 0.25, 0.0068, 0.1262], ["C", "2i", 0.2554, 0.7973, 0.6479], ["C", "2i", 0.2571, 0.8973, 0.3133], ["C", "2i", 0.2681, 0.8529, 0.4351], ["C", "2i", 0.2687, 0.3519, 0.7139], ["C", "2i", 0.2856, 0.8769, 0.0941], ["C", "2i", 0.2884, 0.814, 0.2027], ["C", "2i", 0.3048, 0.6659, 0.2002], ["C", "2i", 0.3234, 0.6985, 0.5723], ["C", "2i", 0.3301, 0.7317, 0.4493], ["C", "2i", 0.3662, 0.3256, 0.8484], ["C", "2i", 0.4125, 0.6512, 0.3446], ["H", "2i", 0.0965, 0.6005, 0.8807], ["H", "2i", 0.0801, 0.4801, 0.3661], ["H", "2i", 0.102, 0.2999, 0.674], ["H", "2i", 0.1499, 0.391, 0.0878], ["H", "2i", 0.1679, 0.3295, 0.3052], ["H", "2i", 0.285, 0.4635, 0.7236], ["H", "2i", 0.3106, 0.8305, -0.0004], ["H", "2i", 0.3024, 0.3764, 0.9256], ["H", "2i", 0.3383, 0.2136, 0.8412], ["H", "2i", 0.3745, 0.6106, 0.6034], ["O", "2i", 0.0949, 0.5871, 0.1523], ["O", "2i", 0.368, 0.295, 0.6162], ["O", "2i", 0.3838, 0.5095, 0.3459], ["O", "2i", 0.4106, 0.6146, 0.1073], ["S", "2i", 0.2012, 0.931, 0.5752], ["S", "2i", 0.2187, 0.0553, 0.2851], ["F", "2i", 0.2374, 0.0961, 0.0486], ["F", "2i", 0.2353, 0.8021, 0.7714]], "relaxed_in": "r²SCAN+rVV10", "starting_structure": "a measured one from the Crystallography Open Database"}, "values": {"band_gap_eV": 3.22, "gap_type": "indirect", "valence_top_at": "zone-boundary point k = (−0.5, 0.5, 0.5)", "conduction_bottom_at": "zone-boundary point k = (0, 0.5, −0.5)", "least_direct_gap_eV": 3.28, "least_direct_gap_at": "zone-boundary point k = (0, 0.5, 0)", "band_gap_with_spin_orbit_eV": 3.22}, "ground_state": {"method": "r²SCAN+rVV10", "program": "dft", "energy_above_hull_meV_per_atom": 350, "band_gap_eV": 2.53, "magnetic_order": "none"}, "notes_on_the_results": {"notes": ["Spin–orbit coupling doesn't change the gap in r²SCAN on this structure, and so is taken not to change HSE06's.", "The remaining notes are on the crystal's structure and ground state.", "Its volume ends 6% smaller than in the measured structure from which it began. The calculation leaves out thermal and zero-point expansion."]}, "run_times": {"this_property": ["HSE06 single point with band energies (64 atoms, 16 k-points, bands at 5 k-points): 89 s on 32 vCPUs (Intel Xeon).", "r²SCAN single point, 2 runs (64 atoms): 13 s (16 k-points) and 26 s (60 k-points) on 16 vCPUs (Intel Xeon).", "r²SCAN single point with band energies, 3 runs (64 atoms, 16 k-points): from 30 s (bands at 30 k-points) to 48 s (bands at 77 k-points) on 16 vCPUs (Intel Xeon), summing to 1.8 min.", "r²SCAN+SOC single point with band energies (64 atoms, 16 k-points, with a search for the band edges over many further k-points): 35 s on 16 vCPUs (Intel Xeon).", "Together these used 97 vCPU-minutes.", "Of these, the runs added for a study of the band edges with spin–orbit coupling (methods run: r²SCAN, r²SCAN+SOC) used 49 vCPU-minutes.", "A calculation may also rest on runs that weren't added for it."]}}